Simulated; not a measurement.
{"material": "amorphous SiO₂/largely crystalline HfO₂ with an oxide layer of 75% Po and 25% Dy", "family": "dipole layers between amorphous silica and largely crystalline hafnia", "design": {"dopant": "Dy", "codopant": "Po", "share": 75}, "added_cations_1e14_per_cm2": {"Dy": 1.81, "Po": 5.44}, "method": "Learned potentials made this structure. NEP89 quenched the two films, and PET-MAD relaxed them, and then, with every mass set to 25 u, melted the middle of the stack at 5000 K, held it at 3200 K for 4.5 ps, cooled it to 1400 K in 9 ps and then to 100 K, and relaxed it. r²SCAN in our DFT code at 500 eV (PAW, Γ point, dipole correction) then relaxed it for up to 12 steps, towards 0.12 eV/Å. Atoms tagged 0 stayed where the potentials put them, and those tagged 2 moved as one body. The undoped stacks' and crystalline oxides' values were calculated beforehand in our DFT code, with the same PAW files. A threshold shift is the vacuum step of a blank, which is the same stack with a layer of HfO₂, less this stack's. The learned potential is poor for open 4f shells, so it melted Y in place of Dy, and only the DFT relaxation tells the two apart. There Dy is trivalent, with its 4f electrons held in the core, so their levels are left out of the gap.", "check_against_measurements": "This method missed its check: for six elements, differences between mean shifts were 0.32 V off, where 0.25 was allowed and predicting no change gives 0.44. That supports a large change's direction, and not its size. The other quantities are unchecked. Measured with Dy alone, in other stacks: about −0.25 V from a 1 nm cap, of which an unknown share reached the interface (Van Elshocht et al., Journal of Vacuum Science and Technology B 27, 209, 2009). No measured shift was compared for Po.", "limits": "There is no silicon channel, gate metal or fixed charge, and the layer was put at the interface by hand. The potentials have no explicit long-range electrostatics. PET-MAD's energies favour large dipoles more than r²SCAN's do, so it probably exaggerates differences between layers. The slab's free faces can set its gap. The melt's height is fixed by an assumed volume for each oxide, which the added thickness mostly repeats.", "note": "This is one small glass. Its step scatters from glass to glass by 0.6 to 1.2 V, depending on the layer, so only the mean of many is a prediction. A state's shares are as our DFT code divides it among the atoms, and another division would give other shares.", "caution": "Some of these results are doubtful; see the notes after them.", "zero_of_the_shifts": "The blank only adds HfO₂ to HfO₂, which should shift nothing, yet its vacuum step lies 0.26 ± 0.05 V from that of the stack with no layer, for an unknown cause. So the zero of these shifts is unsure by about that much, and those from the blank were mostly more negative than the measured ones.", "threshold_shift_of_all_cells_V": {"mean": -0.756, "standard_error": 0.068, "cells": 127, "mean_from_the_stack_with_no_layer": -0.495}, "r2SCAN": {"vacuum_step_hafnia_less_silica_eV": -0.415, "slab_gap_eV": 3.124, "highest_filled_state_shares": {"O": 0.95, "Si": 0.0, "Hf": 0.05, "Po": 0.0, "Dy": 0.0}, "lowest_empty_state_shares": {"O": 0.49, "Si": 0.01, "Hf": 0.06, "Po": 0.43, "Dy": 0.01}, "threshold_shift_V": -1.361, "largest_force_left_eV_per_angstrom": 0.114, "dopants": {"Dy": {"effective_coordination_number": 5.55, "oxygen_bond_angstrom": 2.271, "share_of_its_oxygens_on_Si": 0.64, "share_of_its_oxygens_on_Hf": 0.36}, "Po": {"effective_coordination_number": 4.02, "oxygen_bond_angstrom": 2.111, "share_of_its_oxygens_on_Si": 0.33, "share_of_its_oxygens_on_Hf": 0.71}}, "Si_O_Si_bridges": 39, "oxygens_on_one_Si": 18, "O_O_bonds": 0}, "structure_from_the_learned_potentials": {"cell_angstrom": [10.5, 10.5, 30.0], "elements": "O O Si O Si Si Si O O O O Si O O O O O O O Si O Si O Si O Si Si O O Si O Si O O O O O Si O O Si O Si Si O O Si O O O O Si Si O O O Si O Si O O O O O O O O Si O Si Si O O O O O Hf O O Hf Hf Hf O O Hf O O O O O Hf O O Hf Hf Hf Hf O O O O O Hf O Hf O O O Hf O O O O O O O Hf Hf Hf Hf Hf O Hf Hf O O O O O O Hf O O Hf O O O Hf O O Hf O O O Po Dy O Po O O O Po O O Po O O Po O Po O O O O O O Dy", "tags": "10101110010010010110101010010010010000111011101000000100111001110110001011212111111121122221121212111121122121122222111111212111111121111221111111111111111111111111111", "positions_angstrom": [[5.093, 2.482, 11.902], [4.858, 1.587, 7.678], [4.88, 6.827, 9.553], [4.294, 5.002, 6.757], [1.617, 3.257, 16.965], [6.296, 1.46, 11.432], [2.482, 2.091, 11.14], [9.667, 4.363, 6.161], [8.791, 8.791, 8.304], [2.378, 3.731, 11.073], [9.619, 6.216, 7.824], [8.195, 3.984, 6.782], [3.842, 5.891, 10.418], [8.882, 0.385, 5.21], [7.023, 5.058, 6.426], [3.588, 1.475, 10.096], [2.601, 3.229, 5.945], [7.343, 1.577, 12.638], [1.191, 1.358, 10.49], [2.325, 1.642, 6.046], [1.345, 6.047, 11.617], [7.65, 1.052, 6.056], [8.937, 3.425, 14.369], [9.894, 7.629, 8.561], [9.612, 2.822, 10.387], [5.708, 5.776, 7.013], [1.197, 8.036, 6.285], [9.352, 6.761, 12.52], [0.794, 8.129, 7.882], [0.125, 5.529, 6.73], [5.601, 7.955, 10.407], [8.999, 10.402, 8.31], [2.305, 1.253, 7.649], [3.642, 5.186, 12.858], [0.942, 1.291, 5.303], [7.701, 0.554, 7.608], [5.988, 5.991, 8.601], [3.509, 1.893, 8.556], [5.81, 10.467, 11.116], [7.524, 8.701, 12.05], [2.744, 5.257, 11.481], [0.524, 9.231, 5.432], [5.94, 8.948, 11.668], [8.249, 0.205, 16.844], [5.22, 1.773, 14.775], [8.339, 3.732, 8.378], [0.179, 7.202, 11.66], [3.242, 3.494, 8.565], [4.696, 9.592, 7.122], [5.389, 7.23, 6.352], [7.774, 2.646, 6.003], [4.857, 0.524, 6.42], [4.173, 8.086, 7.029], [7.814, 4.495, 10.924], [3.883, 7.493, 8.523], [3.593, 0.827, 5.437], [8.16, 3.281, 9.904], [4.963, 8.639, 12.917], [7.86, 7.314, 12.833], [1.544, 5.079, 7.391], [6.196, 0.616, 5.522], [10.002, 1.227, 12.438], [7.205, 9.459, 16.994], [10.159, 7.455, 10.146], [0.556, 6.672, 5.664], [9.311, 0.314, 9.862], [6.966, 2.177, 10.093], [10.387, 0.167, 5.79], [2.803, 8.039, 6.169], [2.924, 4.26, 7.16], [10.122, 1.358, 10.818], [10.269, 0.291, 7.4], [3.232, 4.364, 20.2], [8.574, 0.942, 21.988], [6.174, 4.439, 22.966], [8.587, 3.92, 18.237], [1.899, 6.186, 23.943], [5.154, 6.184, 21.505], [2.622, 3.505, 15.731], [1.784, 5.879, 19.822], [8.953, 4.395, 16.338], [1.235, 0.127, 16.676], [1.945, 9.331, 18.041], [7.082, 3.459, 16.27], [9.584, 0.937, 23.721], [9.794, 10.315, 16.849], [10.274, 5.931, 19.255], [6.172, 0.939, 22.974], [8.37, 2.687, 24.068], [3.229, 7.937, 23.905], [7.062, 6.192, 22.348], [0.783, 0.845, 14.761], [4.559, 8.872, 17.312], [1.899, 9.683, 23.947], [4.15, 7.88, 22.088], [7.063, 2.688, 22.349], [1.846, 2.788, 19.995], [8.368, 6.181, 24.064], [7.513, 2.607, 20.229], [0.763, 4.35, 20.852], [8.087, 6.074, 20.526], [0.99, 7.695, 20.498], [9.586, 4.437, 23.708], [1.57, 4.112, 18.33], [6.732, 2.835, 18.216], [3.225, 0.935, 23.894], [0.148, 2.679, 23.005], [6.115, 7.533, 19.202], [7.062, 9.689, 22.352], [8.595, 4.21, 22.006], [2.694, 6.245, 22.02], [8.368, 9.683, 24.074], [0.147, 6.185, 23.008], [0.146, 9.683, 23.016], [6.172, 7.939, 22.975], [0.859, 4.432, 24.781], [4.146, 4.456, 22.023], [4.06, 1.0, 22.06], [5.881, 6.183, 17.771], [9.349, 4.317, 20.097], [7.11, 2.469, 14.404], [3.12, 7.594, 14.572], [9.584, 7.937, 23.717], [9.456, 7.64, 20.033], [3.227, 4.439, 23.893], [2.494, 6.588, 18.076], [2.625, 9.625, 22.086], [5.11, 9.728, 21.526], [3.153, 10.356, 15.651], [7.781, 0.904, 15.466], [1.833, 9.518, 20.082], [7.426, 9.828, 20.304], [0.859, 0.937, 24.79], [2.904, 7.853, 16.722], [5.977, 4.214, 13.718], [5.437, 1.244, 17.542], [10.324, 2.286, 19.884], [1.898, 2.684, 23.941], [0.858, 7.932, 24.788], [8.619, 8.079, 21.96], [8.931, 0.836, 19.992], [2.615, 2.654, 22.066], [10.311, 9.897, 19.991], [5.082, 2.668, 21.514], [0.316, 2.539, 13.847], [5.113, 6.736, 14.129], [0.139, 3.211, 16.22], [5.42, 9.388, 19.25], [7.456, 7.4, 14.401], [9.08, 8.061, 18.196], [1.819, 1.775, 17.687], [5.892, 4.531, 11.653], [8.1, 1.18, 18.132], [1.164, 8.759, 15.536], [5.273, 10.492, 15.943], [2.558, 1.784, 12.726], [10.059, 6.02, 15.969], [2.207, 9.266, 13.805], [2.812, 0.901, 20.237], [8.94, 7.715, 16.203], [6.6, 6.366, 12.361], [7.617, 6.167, 16.778], [0.818, 8.49, 12.39], [3.636, 8.352, 20.044], [5.646, 4.435, 18.54], [4.637, 6.472, 16.273], [3.814, 3.131, 14.002]]}, "structure_after_r2SCAN": {"cell_angstrom": [10.5, 10.5, 30.0], "elements": "O O Si O Si Si Si O O O O Si O O O O O O O Si O Si O Si O Si Si O O Si O Si O O O O O Si O O Si O Si Si O O Si O O O O Si Si O O O Si O Si O O O O O O O O Si O Si Si O O O O O Hf O O Hf Hf Hf O O Hf O O O O O Hf O O Hf Hf Hf Hf O O O O O Hf O Hf O O O Hf O O O O O O O Hf Hf Hf Hf Hf O Hf Hf O O O O O O Hf O O Hf O O O Hf O O Hf O O O Po Dy O Po O O O Po O O Po O O Po O Po O O O O O O Dy", "tags": "10101110010010010110101010010010010000111011101000000100111001110110001011212111111121122221121212111121122121122222111111212111111121111221111111111111111111111111111", "positions_angstrom": [[5.212, 2.4, 11.845], [4.858, 1.587, 7.678], [4.869, 6.784, 9.55], [4.294, 5.002, 6.757], [1.83, 2.824, 16.964], [6.398, 1.358, 11.384], [2.577, 1.947, 11.162], [9.667, 4.363, 6.161], [8.791, 8.791, 8.304], [2.466, 3.587, 11.154], [9.619, 6.216, 7.824], [8.195, 3.984, 6.782], [3.896, 5.773, 10.396], [8.882, 0.385, 5.21], [7.023, 5.058, 6.426], [3.667, 1.417, 10.068], [2.601, 3.229, 5.945], [7.455, 1.435, 12.577], [1.287, 1.233, 10.496], [2.325, 1.642, 6.046], [1.435, 5.908, 11.582], [7.65, 1.052, 6.056], [9.147, 3.128, 14.396], [9.894, 7.629, 8.561], [9.741, 2.726, 10.274], [5.708, 5.776, 7.013], [1.197, 8.036, 6.285], [9.502, 6.734, 12.528], [0.794, 8.129, 7.882], [0.125, 5.529, 6.73], [5.587, 7.868, 10.458], [8.999, 10.402, 8.31], [2.305, 1.253, 7.649], [3.809, 5.049, 12.835], [0.942, 1.291, 5.303], [7.701, 0.554, 7.608], [5.988, 5.991, 8.601], [3.509, 1.893, 8.556], [5.865, 10.368, 11.106], [7.613, 8.608, 11.995], [2.845, 5.128, 11.501], [0.524, 9.231, 5.432], [6.017, 8.859, 11.688], [8.424, -0.184, 16.757], [5.4, 1.517, 14.728], [8.339, 3.732, 8.378], [0.318, 7.122, 11.622], [3.242, 3.494, 8.565], [4.696, 9.592, 7.122], [5.389, 7.23, 6.352], [7.774, 2.646, 6.003], [4.857, 0.524, 6.42], [4.173, 8.086, 7.029], [7.933, 4.329, 10.978], [3.883, 7.493, 8.523], [3.593, 0.827, 5.437], [8.259, 3.184, 9.882], [5.112, 8.539, 12.989], [7.992, 7.25, 12.812], [1.544, 5.079, 7.391], [6.196, 0.616, 5.522], [10.089, 1.151, 12.409], [7.368, 9.094, 16.894], [10.224, 7.405, 10.134], [0.556, 6.672, 5.664], [9.356, 0.246, 9.866], [7.076, 2.061, 10.046], [10.387, 0.167, 5.79], [2.803, 8.039, 6.169], [2.924, 4.26, 7.16], [10.212, 1.275, 10.8], [10.269, 0.291, 7.4], [3.514, 3.84, 20.165], [8.866, 0.425, 21.931], [6.465, 3.916, 22.924], [8.811, 3.511, 18.233], [2.191, 5.662, 23.901], [5.452, 5.67, 21.452], [2.772, 3.104, 15.68], [2.067, 5.371, 19.815], [9.176, 4.035, 16.354], [1.408, -0.289, 16.649], [2.133, 8.895, 17.981], [7.274, 3.123, 16.284], [9.876, 0.413, 23.678], [9.958, 9.849, 16.775], [10.555, 5.441, 19.238], [6.464, 0.415, 22.931], [8.662, 2.163, 24.025], [3.52, 7.414, 23.862], [7.353, 5.668, 22.306], [0.878, 0.441, 14.718], [4.706, 8.599, 17.241], [2.191, 9.159, 23.904], [4.44, 7.359, 22.048], [7.354, 2.164, 22.306], [2.131, 2.28, 19.983], [8.66, 5.658, 24.021], [7.788, 2.109, 20.198], [1.048, 3.841, 20.843], [8.357, 5.586, 20.478], [1.265, 7.203, 20.478], [9.878, 3.914, 23.666], [1.831, 3.658, 18.33], [6.975, 2.414, 18.248], [3.516, 0.411, 23.852], [0.439, 2.155, 22.962], [6.376, 7.087, 19.054], [7.354, 9.165, 22.309], [8.869, 3.71, 21.966], [2.992, 5.732, 21.969], [8.659, 9.159, 24.031], [0.438, 5.661, 22.965], [0.438, 9.159, 22.974], [6.463, 7.415, 22.932], [1.151, 3.908, 24.738], [4.447, 3.936, 21.988], [4.353, 0.474, 22.026], [6.148, 5.684, 17.72], [9.645, 3.818, 20.082], [7.298, 2.198, 14.414], [3.39, 7.337, 14.591], [9.876, 7.414, 23.674], [9.731, 7.144, 20.0], [3.518, 3.915, 23.85], [2.743, 6.133, 18.058], [2.926, 9.108, 22.044], [5.41, 9.201, 21.455], [3.308, 10.168, 15.585], [7.981, 0.587, 15.401], [2.104, 9.016, 20.065], [7.688, 9.332, 20.233], [1.15, 0.414, 24.748], [3.11, 7.437, 16.743], [6.173, 4.035, 13.704], [5.624, 0.916, 17.553], [10.592, 1.792, 19.823], [2.19, 2.16, 23.899], [1.149, 7.408, 24.746], [8.905, 7.576, 21.912], [9.191, 0.34, 19.933], [2.91, 2.118, 22.02], [10.589, 9.417, 19.944], [5.377, 2.143, 21.47], [0.511, 2.204, 13.93], [5.378, 6.552, 14.176], [0.33, 2.774, 16.263], [5.671, 8.924, 19.203], [7.601, 7.337, 14.376], [9.296, 7.578, 18.16], [2.061, 1.334, 17.644], [6.034, 4.431, 11.669], [8.338, 0.762, 18.07], [1.39, 8.388, 15.498], [5.416, 10.21, 15.941], [2.708, 1.58, 12.73], [10.311, 5.64, 15.962], [2.46, 8.99, 13.82], [3.11, 0.379, 20.177], [9.197, 7.327, 16.188], [6.761, 6.259, 12.337], [7.825, 5.77, 16.628], [1.074, 8.357, 12.321], [3.919, 7.873, 19.969], [5.881, 3.99, 18.581], [4.886, 6.11, 16.278], [4.024, 2.92, 13.956]]}, "notes_on_the_results": {"known_limit": "Where our DFT code holds a lanthanide's 4f shell in the core, it uses pslibrary's PAW files with an added f projector. That projector was set by agreement with VASP, so a repeat in VASP isn't wholly independent. "}, "run_times": ["melt and quench of 2 cells with the learned potential PET-MAD, 64 runs (167 atoms): 2,096 to 4,806 s each on 4 vCPUs (AMD EPYC, Intel Xeon).", "r²SCAN relaxation in our DFT code, 128 runs (167 atoms): 538 to 2,374 s each on 16 vCPUs (AMD EPYC, Intel Xeon).", "HSE06 single point in our DFT code, 4 runs (167 atoms): 766 to 1,958 s each on 16 vCPUs (AMD EPYC, Intel Xeon)."]}